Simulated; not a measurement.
{"formula": "MgMoRh2", "space_group": "P4/mmm", "property": "optical response and colour of a metal", "method": {"name": "r²SCAN", "program": "dft", "known_error": "In our tests on 21 metals, its reflectance near 633 nm missed the measured one by 4 percentage points in the median, but by 19 to 28 in copper, TiN and AuAl₂, and in an earlier test by 38 in VN."}, "notes": ["The spectrum is that of independent particles, without local fields or spin–orbit coupling. The free electrons' damping isn't calculated, but taken as 0.1 eV. The transitions between bands are smeared by 0.1 eV, and their lifetimes, which would smooth peaks and dips, are left out.", "A reflectance is a flat surface's at normal incidence, and the colour is that of its mirror reflection in daylight. They and ε are means over polarisations. The film is free-standing and has that mean ε, and the sunlight is AM1.5G. The sphere is far smaller than the wavelength, and a value for a range is a mean over photon energy.", "The lowest plasmon is taken as the first energy at which ε₁ rises through zero with an ε₂ under 2, or under 5 if that zero is sharp. The strongest peak of energy loss can lie far higher. Over 8 eV ε₁ often grazes zero, so the plasmon can be many eV wide, and another zero could have counted. Its energy hasn't been tested against measurement."], "structure": {"cell": {"a": 2.863, "c": 7.162}, "sites": [["Mg", "1a", 0, 0, 0], ["Mo", "1b", 0, 0, 0.5], ["Rh", "2h", 0.5, 0.5, 0.2543]], "relaxed_in": "r²SCAN", "starting_structure": "a calculated one from the Alexandria database"}, "values": {"unscreened_plasma_energy_of_free_electrons_eV": 6.37, "least_unscreened_plasma_energy_over_polarisations_eV": 6.24, "polarisation_of_plasmon_and_onset": "none, as they are those of the mean ε", "lowest_plasmon_eV": 10.91, "interband_onset_eV": null, "reflectance_percent": {"450 nm": 60, "550 nm": 63, "633 nm": 62, "650 nm": 62}, "permittivity_at_633_nm": {"ε1": -1.9, "ε2": 29}, "interband_ε2": {"0.5 eV": 24, "0.75 eV": 29, "1 eV": 37, "1.25 eV": 43, "1.5 eV": 38, "2 eV": 28, "3 eV": 18, "5 eV": 7.7}, "plasmonic_quality_−ε1/ε2_at_633_nm": 0.07, "colour_CIELAB": {"L*": 83, "a*": -3, "b*": 2, "C*": 3}, "sunlight_absorbed_by_an_opaque_piece_percent": 34, "daylight_through_a_10_nm_film_percent": 14, "width_of_hyperbolic_range_eV": 0.0, "absorption_of_a_small_sphere_in_water_um2_per_um3": {"400 to 700 nm": 11, "700 to 1350 nm": 3.7}, "mean_interband_ε2_from_800_to_2500_nm": 35}, "ground_state": {"method": "r²SCAN", "program": "dft", "energy_above_hull_meV_per_atom": 34, "magnetic_order": "none"}, "notes_on_the_results": {"notes": ["The free electrons' plasma energy is 6.37 eV (6.2 across c and 6.6 along c). With the transitions between bands, the lowest plasmon lies at 10.91 eV, where the mean ε₁ rises through zero and ε₂, with the free electrons' part, is 1.8.", "Up to 8 eV, the mean ε₂ of the transitions between bands has a local peak of 43 at 1.2 eV. It is already over 1 at 0.3 eV, the lowest energy that is looked at, so no onset is given. A clear window, in which it stays under 1 just above the plasmon, is looked for only where the plasmon lies under 5 eV.", "At 633 nm, by axis, ε is 1.1 + 33i across c and −8.0 + 20i along c.", "The absorption of a small sphere of it in water has no strong, clear peak between 0.5 and 5 eV, but rises to 64 μm² per μm³ by 5 eV. The sphere's plasmon needs ε₁ near −3.5 and a small ε₂.", "From 2.80 eV to 3.37 eV, ε₁ is negative for one polarisation and positive for another, and that is the widest of several such stretches. But to count as hyperbolic it has to be larger in size than ε₂ in both, and no such range is 0.05 eV wide. Within that stretch it comes nearest at 3.24 eV, where ε is −4.6 + 19i across c and 1.8 + 19i along c."]}, "run_times": {"this_property": ["r²SCAN single point with independent-particle optics (4 atoms, 968 k-points, 484-point k-mesh for the optics, 64 bands, k·p interpolation between the k-points): 35 s on 4 vCPUs (AMD EPYC)."]}}